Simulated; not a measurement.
{"formula": "InTe", "space_group": "R3m", "property": "point defect", "of": {"defect": "I on Te's site", "site": ["Te", "3a", 0, 0, 0.4894]}, "method": {"name": "HSE06 supercell at one k-point, with the atoms held where r²SCAN+rVV10 left them after a search in PBEsol, and corrected for its size", "program": "VASP 6.6.1, with our DFT code for the band gap and the permittivities, and pydefect 0.10.1 for the correction"}, "notes": ["Charges from +1 to −1 were calculated, in a supercell of 48 atoms whose images lie 12.6 Å apart. There, at one mean-value k-point, away from Γ, VASP relaxed 13 defect structures with PBEsol, and then, with r²SCAN+rVV10, the best at each charge that the defect held. A relaxation stops, often at its first step in the second functional, once it is predicted to gain under 4 meV more in the first or 8 meV in the second, and that gain is counted. One that runs out of steps may have up to 50 meV left. The size correction (after Kumagai and Oba) uses a static permittivity of 8.7 to 11.7 by axis. Of two sites it is on the one that is lowest at a charge of +1, by 0.00 eV in PBEsol. Its other charges were started only there, and on another site its levels may differ.", "Only the nearest neighbours are listed, so longer bonds may be left out.", "The remaining notes are on the crystal's structure and ground state.", "Without spin–orbit coupling, a narrow gap in r²SCAN+rVV10 of a compound of Sb, Te, Hg or Tl can be too wide as well as too narrow."], "values": {"host_band_gap_eV": 1.02, "stable_charges": [1, -1], "transition_levels": [{"charges": "+1/-1", "above_valence_band_eV": 0.79, "below_conduction_band_eV": 0.23}]}, "structure": {"cell": {"a": 4.312, "c": 26.659}, "sites": [["In", "3a", 0, 0, 0], ["In", "3a", 0, 0, 0.1042], ["Te", "3a", 0, 0, 0.2816], ["Te", "3a", 0, 0, 0.4894]], "relaxed_in": "r²SCAN+rVV10", "starting_structure": "a calculated one from the Open Quantum Materials Database"}, "ground_state": {"method": "r²SCAN+rVV10", "program": "our DFT code", "energy_above_hull_meV_per_atom": 0, "magnetic_order": "none"}, "notes_on_the_results": {"notes": ["VASP then ran HSE06 on three of the defect's structures and on the perfect cell, with the atoms held. Those are the states that were stable in r²SCAN or might become so, and the hybrid hasn't tested any other charge. The valence-band top is the perfect cell's highest level, moved by r²SCAN's step from its k-point to the true top, and the gap of 1.0 eV is HSE06's by our DFT code. These values leave out spin–orbit coupling, which narrows the ground state's gap by 0.10 eV.", "As the Fermi level rises through the gap, the defect's charge goes from +1 to −1. (+1/−1) lies 0.79 eV above the valence-band top and 0.23 eV below the conduction-band bottom. It takes more than one electron at once (negative U), and there the charge 0 lies 0.13 eV higher.", "Counting from the valence-band top, the study from r²SCAN+rVV10's energies, in the same gap, has (+1/−1) at 0.68 eV.", "At a charge of +1, it has 3 In at 3.02 Å, where Te had 3 In at 2.85 Å, and lies 0.3 Å off the site. At a charge of −1, it has 2 In at 2.92 Å, where Te had 3 In at 2.85 Å (of which 1 In is now 4.33 Å away), and lies 0.4 Å off the site, and one In atom has moved 1.7 Å away from the defect's site."], "on_the_method": {"known_error": "Twenty donors' levels were 0.13 eV from measured ones on average, but the eight deeper than 0.1 eV were 0.3 off and the worst 1.2."}}, "run_times": {"this_property": ["Our DFT code, r²SCAN single point, 2 runs (4 atoms): 6 s (81 k-points) and 9 s (338 k-points) on 4 vCPUs (AMD EPYC).", "Our DFT code, r²SCAN single point with band energies, 2 runs (4 atoms, 196 k-points): 8 s (bands at 9 k-points) and 13 s (bands at 88 k-points) on 4 vCPUs (AMD EPYC).", "Our DFT code, HSE06 single point with band energies (4 atoms, 100 k-points, bands at 2 k-points): 32 s on 16 vCPUs (AMD EPYC).", "Our DFT code, r²SCAN single point with band energies (4 atoms, 196 k-points, bands at 4 k-points): 9 s on 4 vCPUs (Intel Xeon).", "Our DFT code, r²SCAN DFPT Γ-point phonons, permittivity and Born charges with their ground state (4 atoms, 338 k-points, further k-points of its own for the field's response): 52 s on 16 vCPUs (AMD EPYC).", "pydefect, finite-size charge corrections, 14 runs: 2 to 4 s each on 4 vCPUs (AMD EPYC), summing to 37 s.", "Its runs, timed or not, include those on the perfect crystal, and the semilocal search for the defect's structures."]}}